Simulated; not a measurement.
{"formula": "BiCrWO6", "space_group": "P4_2nm", "property": "band gap", "method": {"name": "HSE06, without phonons or spin–orbit coupling, but for the values that name the coupling", "program": "dft", "known_error": "In our tests on 44 magnetic insulators of 3d metals, HSE06 missed the measured gap, mostly an edge of absorption, by 0.7 eV on average, and was usually too wide."}, "notes": ["Whether the gap is direct is judged in the zone of the magnetic cell, which is twice as large as the crystal's primitive cell and folds its bands.", "Excitations within a partly filled d shell can absorb light far below this gap.", "That is with the moments along c, and is only an estimate, since a magnet's band edges may be other states in the two methods.", "The remaining notes are on the crystal's structure and ground state.", "r²SCAN+U can choose the wrong magnetic order, or give one to a crystal that really has none."], "caution": "The crystal's structure or ground state is in some doubt; see the notes after the results.", "structure": {"cell": {"a": 4.826, "c": 9.546}, "sites": [["Bi", "2a", 0, 0, 0], ["Cr", "2a", 0, 0, 0.3264], ["W", "2a", 0, 0, 0.6625], ["O", "4c", 0.1691, 0.1691, 0.4958], ["O", "4c", 0.2074, 0.2074, 0.7929], ["O", "4c", 0.2154, 0.2154, 0.1778]], "relaxed_in": "r²SCAN+U (U = 1 eV on Cr and 3 eV on W)", "starting_structure": "a calculated one from the Alexandria database"}, "values": {"band_gap_eV": 2.91, "gap_type": "indirect", "least_direct_gap_eV": 3.03, "band_gap_with_spin_orbit_eV": 2.71, "sizes_of_the_largest_moments_within_atomic_spheres_μB": {"Cr": 2.46}}, "ground_state": {"method": "r²SCAN+U", "program": "dft", "energy_above_hull_meV_per_atom": 111, "band_gap_eV": 2.28, "band_gap_with_spin_orbit_eV": 2.08, "magnetic_order": "antiferromagnetic"}, "notes_on_the_results": {"notes": ["The gap with spin–orbit coupling is HSE06's, less the 0.20 eV that the coupling takes from the gap in r²SCAN+U on this structure.", "The remaining notes are on the crystal's structure and ground state.", "The ground state's band edges weren't searched for again with spin–orbit coupling, so its gap with that may be too wide."]}, "run_times": {"this_property": ["HSE06 single point with band energies (36 atoms, 3×3×3 k-mesh, bands at 7 k-points, spin-polarised): 89 s on 32 vCPUs (AMD EPYC)."]}}